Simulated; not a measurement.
{"formula": "BaHf4S8", "space_group": "R-3m", "property": "band gap", "method": {"name": "HSE06, without phonons or spin–orbit coupling", "program": "dft", "known_error": "In our tests HSE06 closed several narrow gaps, of up to 0.3 eV, and an optical one of 0.75 eV. A zero can also be false where the real crystal has a lower symmetry."}, "notes": ["The calculation keeps the crystal's symmetry, so it could miss a gap that needs orbitals or charges to order, or atoms to pair."], "values": {"band_gap_eV": 0.0}, "structure": {"cell": {"a": 7.202, "c": 22.577}, "sites": [["Ba", "3a", 0, 0, 0], ["Hf", "3b", 0, 0, 0.5], ["Hf", "9d", 0.5, 0, 0.5], ["S", "6c", 0, 0, 0.2316], ["S", "18h", 0.1649, 0.8351, 0.566]], "relaxed_in": "r²SCAN+rVV10", "starting_structure": "a calculated one from the Alexandria database"}, "ground_state": {"method": "r²SCAN+rVV10", "program": "dft", "energy_above_hull_meV_per_atom": 12, "band_gap_eV": 0.0, "band_gap_with_spin_orbit_eV": 0.0, "magnetic_order": "none"}, "run_times": {"this_property": ["HSE06 single point with band energies (13 atoms, 4×4×4 k-mesh, bands at 2 k-points): 54 s on 16 vCPUs (AMD EPYC)."]}}